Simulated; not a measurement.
{"formula": "Mn2Ge", "space_group": "P6_3/mmc", "property": "magnetic ground state among collinear orders", "method": {"name": "r²SCAN", "program": "dft", "known_error": "On metals of V to Ni other than oxides and halides in our tests, it told rightly whether a magnet has a net moment or is an antiferromagnet in 82 of 96, made strong magnets' net moments 14% too large on average, and gave moments to 13 of 22 that have no magnetic order."}, "notes": ["The moments are spins alone, and a site's is that within a sphere whose radius is about 0.4 of its atom's shortest bond.", "A label such as Mn1 counts that element's sites, in the structure's order.", "A real form can lie above another if it is made at high pressure or temperature. DFT can also misrank two forms, as r²SCAN puts rutile above anatase, and hcp Co above bcc.", "r²SCAN can give a metal moments that are too large, or that the real one lacks, and can choose the wrong order.", "r²SCAN's large moments on Mn made several metals' volumes over 5% too large in our tests."], "caution": "Some of these results are doubtful; see the notes after them.", "values": {"magnetic_order": "antiferromagnetic", "kind_of_order_is_decided_in_this_method": true, "net_moment_μB_per_formula_unit": 0.0, "site_moments_μB": {"Mn1": [3.69, -3.69], "Mn2": [3.44, -3.44, 3.31, -3.31], "Ge": [0.05, -0.05]}, "list_of_orders": [{"order": "the ground state's order (spins opposed in none of the Mn1–Mn1 pairs at 2.64 Å, half of the Mn1–Mn2 pairs at 2.78 Å and 1/3 of the Mn2–Mn2 pairs at 3.60 Å)", "energy_meV_per_magnetic_atom": -40}, {"order": "spins opposed in none of the Mn1–Mn1 pairs at 2.64 Å, 1/3 of the Mn1–Mn2 pairs at 2.78 Å and 1/3 of the Mn2–Mn2 pairs at 3.60 Å", "energy_meV_per_magnetic_atom": -2.1}, {"order": "spins opposed in none of the Mn1–Mn1 pairs at 2.64 Å, 2/3 of the Mn1–Mn2 pairs at 2.78 Å and 2/3 of the Mn2–Mn2 pairs at 3.60 Å", "energy_meV_per_magnetic_atom": -1.2}, {"order": "parallel spins", "energy_meV_per_magnetic_atom": 0}, {"order": "spins opposed in all of the Mn1–Mn1 pairs at 2.64 Å, half of the Mn1–Mn2 pairs at 2.78 Å and 1/3 of the Mn2–Mn2 pairs at 3.60 Å", "energy_meV_per_magnetic_atom": 25}]}, "structure": {"cell": {"a": 4.325, "c": 5.344}, "sites": [["Mn", "2a", 0, 0, 0], ["Mn", "2c", "1/3", "2/3", 0.25], ["Ge", "2d", "1/3", "2/3", 0.75]], "relaxed_in": "r²SCAN", "starting_structure": "a calculated one from the Materials Project"}, "ground_state": {"method": "r²SCAN", "program": "dft", "energy_above_hull_meV_per_atom": 29}, "notes_on_the_results": {"notes": ["By their coarse meshes of k-points, the list's energies can be several meV off.", "Another structure of this formula, one built by analogy with a form of Ni₂Ge, in space group Pnma, lies 15 meV per atom below the crystal.", "Spins are parallel out to 2.67 Å, and opposed in half of the Mn1–Mn2 pairs at 2.83 Å and in 1/3 of the Mn2–Mn2 pairs at 3.66 Å. The spins form (100) layers 1.2 Å apart, three up and three down.", "This is the lowest state found from 11 collinear starts. The list's distances and energies, per Mn, are from rougher runs with fewer k-points, on the structure relaxed from parallel spins. With the two compared states relaxed and with the full k-points, this state lies 58 meV per Mn below parallel spins. The list leaves out further states, from +34 up.", "By our own fit to the orders' energies, the couplings compete. So a non-collinear order, which this search leaves out, may be lower.", "In its magnetic order, a distortion strains the crystal by up to 0.7% and shifts atoms by up to 0.04 Å, which is averaged out in the structure that is given."]}}